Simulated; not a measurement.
{"formula": "LiVF3", "space_group": "R3c", "property": "magnetocrystalline anisotropy and orbital moments", "method": {"name": "r²SCAN with spin–orbit coupling, in the projected form, by second variation, without the spins' canting", "program": "dft", "known_error": "On insulators with first-row d³ or high-spin d⁵ ions in our tests, it missed the measured anisotropy by up to 0.35 meV per magnetic atom. On eight of those in the DFT code, second variation missed by up to 0.13 meV, which was half of that crystal's measured value, and gave the wrong sign for one with a tiny anisotropy. r²SCAN has no unique form for spins that can tilt. On 60 random magnets with small cells, in the DFT code but with older PAW data and coarser k-meshes, the spin–orbit part in its multicollinear form, which we trust less, differed from the projected form's by a median of 21%, and had the other sign for 6."}, "notes": ["The anisotropy is for 0 K, and includes the dipolar energy. We haven't tested the orbital moments against measurements.", "The remaining notes are on the crystal's structure and ground state.", "In our tests on five chlorides and bromides, the gap in r²SCAN with a U was up to 1.5 eV too narrow. We have tested no fluoride, whose gap may be several eV too narrow.", "r²SCAN+U can choose the wrong magnetic order, or give one to a crystal that really has none."], "caution": "Some of these results are doubtful; see the notes after them.", "structure": {"cell": {"a": 5.167, "c": 14.115}, "sites": [["Li", "6a", 0, 0, 0], ["V", "6a", 0, 0, 0.2074], ["F", "18b", 0.0074, 0.3165, 0.1146]], "relaxed_in": "r²SCAN+U (U = 1 eV on V)", "starting_structure": "a calculated one from the Materials Project"}, "values": {"anisotropy_constant_MJ_per_m3": 0.02, "anisotropy_energy_meV_per_magnetic_atom": 0.007, "easy_axis": "c", "direction_is_clear_of_the_known_error": false, "spin_magnetisation_T": 0.64, "orbital_moments_μB": {"spins along c": {"V": -0.026}, "spins along a": {"V": -0.025}}}, "ground_state": {"method": "r²SCAN+U", "program": "dft", "energy_above_hull_meV_per_atom": 23, "magnetic_order": "ferromagnetic"}, "notes_on_the_results": {"notes": ["Spin–orbit coupling is added to the collinear state by second variation. In r²SCAN the spin moments within atomic spheres are V 2.28 μB. This calculation leaves out the U, so its moments and gap differ from the ground state's. Without spin–orbit coupling, and on a rough k-mesh, the gap is about 2.2 eV.", "The easy axis comes out as c. Spins at right angles to it, along a, cost 0.0070 meV per magnetic atom more, so K = 0.0205 MJ/m³, to within about 0.0002 from the k-points and their smearing. K is less than semilocal functionals usually miss by in an insulator, so which direction is easier isn't settled.", "In meV per magnetic atom, the energy along a less that along c is made of +0.0054 from spin–orbit coupling in second variation and +0.0016 from the dipolar fields between the atoms (without a sample's shape). Half the change in each element's spin–orbit energy is Li +0.0000, V +0.0053, F +0.0001. That splits what two elements cause together equally between them, and would add up to the first part if second order were exact.", "Orbital moments are means over a site's atoms, projected on orthogonalised (Löwdin) atomic orbitals, in second variation, and positive where parallel to the atom's spin.", "The anisotropy field 2|K|/M would be 0.080 T and the hardness 0.25, but no field, magnetic hardness or energy product is given as a value, since K's sign isn't settled.", "The dipolar part is summed over the spin density of the run without spin–orbit coupling. It leaves out each atom's field on itself, taking an atom to be all the points that lie nearest to it. With touching spheres as the atoms, it would be +0.0029 meV per magnetic atom, in place of +0.0016.", "In its projected form, r²SCAN sees the spin density only along the direction that is being tested, so a tilt of the spins away from that direction has no exchange field. Symmetry lets the spins cant when they lie along some of these directions. The projected form leaves out the energy of that canting, which can exceed the whole anisotropy, and reverse its sign. Second variation in the multicollinear form, which includes canting but can also give an ion a false anisotropy, above all one of spin ½, would make the whole energy along a less that along c +0.0043 meV per magnetic atom, in place of +0.0070.", "The finest k-mesh has 864 points, with a smearing of 0.05 eV. The directions are compared by their free energies at that smearing. The PAW data and the cutoff, of 627 eV, are the defaults of the DFT code.", "The remaining notes are on the crystal's structure and ground state.", "The gap depends on the magnetic order: on the k-points of the final runs in r²SCAN+U, an order with opposed spins at +1.2 meV per V has a gap about 0.3 eV wider than the given order's."]}, "run_times": {"this_property": ["r²SCAN single point (10 atoms, 108 k-points, spin-polarised): 10 s on 4 vCPUs (Intel Xeon).", "NumPy and SciPy, dipolar sum over the spin density: 5 s on 4 vCPUs (Intel Xeon).", "r²SCAN single point with force-theorem magnetic anisotropy, continued from the converged state, 2 runs (10 atoms, 108 k-points, 864-point k-mesh for the non-self-consistent bands, spin-polarised): 71 to 88 s each on 4 vCPUs (Intel Xeon).", "Together these used 12 vCPU-minutes."]}}